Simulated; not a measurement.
{"formula": "Y5Ge2O12", "space_group": "C2/m", "property": "phonon spectrum", "method": {"name": "harmonic phonons by finite displacements in r²SCAN", "program": "The DFT code for the forces and phonopy 4.13 for the interpolation, with our own scripts for the force constants and sums", "known_error": "In our tests on crystals that r²SCAN makes magnetic metals, the highest optical frequency at Γ, without any longitudinal shift, was typically 4% from the measured one and at worst 19% (12 crystals), but it gave a stable ferromagnet (hcp Co) a large imaginary mode in two programs."}, "notes": ["The force constants are from frozen waves at 6 distinct wavevectors, on a superlattice that is at least 11 Å across.", "The electrons are smeared by 0.15 eV, which weakens any anomaly that comes from the Fermi surface.", "The sums over the modes are given whether or not the crystal survives to each temperature, and leave out anharmonicity, thermal expansion, the electrons' part and the spins' part.", "The k-points can move a metal's low modes far: in our tests a denser mesh raised one by half in one metal, and made a large imaginary one real in another.", "The spectrum is that of this magnetic state, and weak moments that the real metal lacks could hide an instability.", "An instability that the Fermi surface causes between the calculated wavevectors could be missed, as could a weak one to a uniform strain.", "The Debye temperature is that of a Debye spectrum with the same mean frequency, and can lie far from the usual one, which rests on the sound waves.", "The dispersion's lines are in the reciprocal axes of the conventional cell, and run from Γ up to the wave that doubles the primitive cell. A point with * is interpolated, which is least sure for the lowest branches, and can make a real mode imaginary.", "Wavevectors q are in the reciprocal axes of the conventional cell.", "The remaining notes are on the crystal's structure and ground state.", "r²SCAN can give a metal moments that are too large, or that the real one lacks, and can choose the wrong order."], "caution": "Some of these results are doubtful; see the notes after them.", "structure": {"cell": {"a": 12.229, "b": 5.726, "c": 7.209, "beta": 107.13}, "sites": [["Y", "2a", 0, 0, 0], ["Y", "4i", 0.3059, 0, 0.1427], ["Y", "4i", 0.3061, 0, 0.6637], ["Ge", "4h", 0, 0.2453, 0.5], ["O", "4i", 0, 0, 0.6775], ["O", "4i", 0.4995, 0, 0.6786], ["O", "8j", 0.1531, 0.2495, 0.0757], ["O", "8j", 0.1591, 0.2595, 0.5802]], "relaxed_in": "r²SCAN", "starting_structure": "a calculated one from the Alexandria database"}, "values": {"has_imaginary_modes": false, "highest_frequency_cm-1": 681, "optical_frequencies_at_gamma_cm-1": [113, 123, 132, 147, 154, 164, 169, 180, 180, 182, 190, 192, 201, 211, 213, 239, 246, 252, 281, 291, 306, 314, 319, 320, 329, 330, 337, 348, 350, 352, 360, 364, 374, 386, 411, 418, 423, 425, 432, 457, 465, 478, 492, 507, 507, 537, 547, 553, 563, 612, 628, 640, 651, 681], "frequencies_at_zone_boundary_cm-1": {"q = (0, 0, 1/2)": [76, 77, 82, 97, 123, 126, 151, 153, 153, 158, 173, 180, 181, 195, 199, 204, 214, 228, 231, 237, 257, 277, 294, 307, 308, 318, 319, 328, 333, 335, 338, 349, 357, 357, 378, 386, 386, 401, 408, 420, 426, 441, 444, 467, 477, 498, 503, 524, 537, 545, 561, 564, 612, 618, 629, 650, 676], "q = (1/2, 1/2, 1/2)": [90, 110, 120, 125, 130, 135, 147, 147, 157, 160, 171, 175, 177, 194, 204, 204, 225, 229, 242, 252, 260, 264, 271, 311, 314, 321, 332, 340, 348, 350, 364, 373, 383, 391, 392, 394, 396, 422, 422, 429, 447, 451, 453, 455, 458, 466, 468, 512, 530, 539, 546, 570, 609, 621, 633, 651, 653], "q = (1, 0, 1/2)": [94, 94, 112, 117, 120, 131, 136, 139, 153, 157, 176, 176, 179, 182, 201, 209, 212, 213, 230, 242, 245, 275, 281, 300, 313, 320, 322, 337, 338, 342, 343, 346, 359, 366, 374, 377, 400, 407, 417, 423, 425, 446, 465, 466, 476, 485, 526, 529, 536, 551, 554, 562, 581, 621, 645, 652, 663], "q = (1, 0, 0)": [95, 97, 99, 101, 114, 129, 141, 153, 161, 162, 167, 174, 177, 184, 199, 204, 206, 214, 241, 247, 252, 278, 282, 296, 316, 316, 328, 336, 338, 340, 341, 354, 359, 371, 374, 378, 389, 396, 423, 425, 428, 450, 460, 469, 475, 481, 510, 512, 536, 544, 554, 560, 581, 627, 646, 662, 672], "q = (1/2, 1/2, 0)": [101, 104, 104, 110, 116, 124, 138, 144, 153, 158, 159, 173, 183, 202, 206, 219, 229, 230, 236, 248, 253, 270, 272, 299, 313, 333, 334, 334, 356, 359, 362, 380, 381, 390, 396, 399, 407, 407, 419, 432, 434, 448, 450, 451, 454, 471, 476, 487, 515, 533, 541, 572, 614, 620, 638, 653, 671]}, "dispersion_cm-1": {"(ζ, 0, 0)": {"ζ = 0": [0, 0, 0, 113, 123, 132, 147, 154, 164, 169, 180, 180, 182, 190, 192, 201, 211, 213, 239, 246, 252, 281, 291, 306, 314, 319, 320, 329, 330, 337, 348, 350, 352, 360, 364, 374, 386, 411, 418, 423, 425, 432, 457, 465, 478, 492, 507, 507, 537, 547, 553, 563, 612, 628, 640, 651, 681], "ζ = 1/2*": [52, 53, 98, 116, 118, 124, 143, 145, 158, 160, 171, 183, 188, 191, 196, 202, 204, 219, 235, 250, 251, 281, 284, 304, 312, 319, 326, 331, 335, 338, 351, 355, 360, 360, 366, 369, 384, 413, 416, 424, 426, 443, 450, 471, 479, 486, 506, 525, 532, 537, 550, 567, 593, 632, 640, 658, 677], "ζ = 1": [95, 97, 99, 101, 114, 129, 141, 153, 161, 162, 167, 174, 177, 184, 199, 204, 206, 214, 241, 247, 252, 278, 282, 296, 316, 316, 328, 336, 338, 340, 341, 354, 359, 371, 374, 378, 389, 396, 423, 425, 428, 450, 460, 469, 475, 481, 510, 512, 536, 544, 554, 560, 581, 627, 646, 662, 672]}, "(0, ζ, 0)": {"ζ = 0": [0, 0, 0, 113, 123, 132, 147, 154, 164, 169, 180, 180, 182, 190, 192, 201, 211, 213, 239, 246, 252, 281, 291, 306, 314, 319, 320, 329, 330, 337, 348, 350, 352, 360, 364, 374, 386, 411, 418, 423, 425, 432, 457, 465, 478, 492, 507, 507, 537, 547, 553, 563, 612, 628, 640, 651, 681], "ζ = 1/2*": [92, 96, 110, 117, 120, 123, 129, 142, 153, 157, 167, 179, 188, 195, 200, 219, 225, 234, 242, 246, 248, 273, 277, 298, 315, 331, 336, 340, 344, 356, 364, 373, 382, 391, 395, 395, 407, 415, 426, 433, 434, 446, 447, 452, 456, 469, 477, 487, 512, 533, 543, 572, 611, 622, 640, 651, 671], "ζ = 1": [95, 97, 99, 101, 114, 129, 141, 153, 161, 162, 167, 174, 177, 184, 199, 204, 206, 214, 241, 247, 252, 278, 282, 296, 316, 316, 328, 336, 338, 340, 341, 354, 359, 371, 374, 378, 389, 396, 423, 425, 428, 450, 460, 469, 475, 481, 510, 512, 536, 544, 554, 560, 581, 627, 646, 662, 672]}, "(0, 0, ζ)": {"ζ = 0": [0, 0, 0, 113, 123, 132, 147, 154, 164, 169, 180, 180, 182, 190, 192, 201, 211, 213, 239, 246, 252, 281, 291, 306, 314, 319, 320, 329, 330, 337, 348, 350, 352, 360, 364, 374, 386, 411, 418, 423, 425, 432, 457, 465, 478, 492, 507, 507, 537, 547, 553, 563, 612, 628, 640, 651, 681], "ζ = 1/4*": [41, 45, 78, 110, 111, 129, 150, 155, 159, 162, 177, 181, 188, 190, 196, 199, 206, 226, 237, 240, 255, 279, 292, 307, 310, 317, 324, 325, 331, 337, 344, 349, 354, 359, 374, 375, 386, 409, 414, 421, 426, 434, 454, 463, 477, 495, 505, 518, 537, 547, 553, 563, 612, 628, 631, 651, 679], "ζ = 1/2": [76, 77, 82, 97, 123, 126, 151, 153, 153, 158, 173, 180, 181, 195, 199, 204, 214, 228, 231, 237, 257, 277, 294, 307, 308, 318, 319, 328, 333, 335, 338, 349, 357, 357, 378, 386, 386, 401, 408, 420, 426, 441, 444, 467, 477, 498, 503, 524, 537, 545, 561, 564, 612, 618, 629, 650, 676]}}, "density_of_states": {"bin_width_cm-1": 40, "percent_of_modes": [0, 1, 6, 10, 9, 8, 5, 6, 10, 9, 8, 8, 3, 6, 2, 4, 4, 0]}, "mean_frequency_cm-1": 340, "mean_frequency_by_element_cm-1": {"Y": 180, "Ge": 241, "O": 423}, "debye_temperature_of_the_mean_frequency_K": 653, "widest_gap_cm-1": 9, "branch_groups": [{"branches": 52, "range_cm-1": [0, 572], "kinetic_energy_percent": {"O": 60, "Y": 29, "Ge": 11}}, {"branches": 5, "range_cm-1": [581, 681], "kinetic_energy_percent": {"O": 96}}], "zero_point_energy_meV_per_atom": 63.3, "vibrational_free_energy_meV_per_atom": {"50 K": 63, "100 K": 62, "200 K": 54, "298 K": 38, "600 K": -47, "1000 K": -216}, "vibrational_entropy_J_per_K_mol_atoms": {"50 K": 0.8, "100 K": 4.0, "200 K": 11.9, "298 K": 18.9, "600 K": 34.2, "1000 K": 46.4}, "isochoric_heat_capacity_J_per_K_mol_atoms": {"50 K": 2.2, "100 K": 7.4, "200 K": 15.6, "298 K": 19.6, "600 K": 23.4, "1000 K": 24.4}, "isochoric_specific_heat_at_298_K_J_per_g_K": 0.476, "mean_on_site_force_constant_N_per_m": {"Y": 194, "Ge": 317, "O": 185}, "rms_displacement_along_one_axis_at_298_K_Å": {"Y": 0.064, "Ge": 0.063, "O": 0.073}, "rms_displacement_along_one_axis_at_0_K_Å": {"Y": 0.035, "Ge": 0.035, "O": 0.054}, "rms_displacement_by_axis_at_298_K_Å": {"Y": {"a": 0.063, "b": 0.063, "c": 0.066}, "Ge": {"a": 0.061, "b": 0.057, "c": 0.072}, "O": {"a": 0.073, "b": 0.072, "c": 0.075}}}, "ground_state": {"method": "r²SCAN", "program": "dft", "energy_above_hull_meV_per_atom": 36, "magnetic_order": "ferromagnetic"}, "notes_on_the_results": {"notes": ["The zone's boundary is listed only where a wave doubles the cell. The softest mode there has 44% of its kinetic energy on Y, 34% on Ge and 22% on O, and moves the atoms mostly along a.", "It's calculated as a metal, without LO–TO splitting, so if the real crystal has a gap, the top of each band of modes may be too low.", "The forces are those of its calculated ferromagnetic order at 0 K.", "The remaining notes are on the crystal's structure and ground state.", "The crystal's carriers and moments are those of holes in its anions' p bands. A functional without exact exchange spreads such holes too far, and so can a hybrid on the same symmetric structure. A real crystal would probably trap them, on single anions or in bonds between two, and not be a magnetic metal."]}, "run_times": {"this_property": ["r²SCAN single point, 150 runs (spin-polarised): from 41 s (19 atoms, 400 k-points) to 4.0 min (38 atoms, 200 k-points) on 16 vCPUs (AMD EPYC), summing to 6.4 h.", "phonopy, phonon spectrum and thermal properties from given force constants (19 atoms): 4 s on 4 vCPUs (AMD EPYC).", "phonopy, phonon density of states from given force constants (19 atoms): 2 s on 4 vCPUs (AMD EPYC).", "phonopy, phonon dispersion from given force constants (19 atoms): 2 s on 4 vCPUs (AMD EPYC).", "Together these used 103 vCPU-hours."]}}